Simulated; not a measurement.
{"formula": "AlNb4Te4Se4", "space_group": "F-43m", "property": "band gap and magnetic moments under pressure", "method": {"name": "r²SCAN+rVV10, from cells of slightly less and more volume with the shape and atoms relaxed, at 0 K", "program": "dft", "known_error": "In our tests of r²SCAN on nine mostly stiff crystals without moments, the gap's dE/d ln V was on average 1.0 eV from the measured one and its dE/dP 7 meV per GPa, though a soft crystal's error per GPa can be many times that, and those tests say nothing of a magnet's slopes."}, "notes": ["The slopes leave out spin–orbit coupling, which can change them.", "The remaining notes are on the crystal's structure and ground state.", "r²SCAN+rVV10 can choose the wrong magnetic order, or give one to a crystal that really has none."], "caution": "Some of these results are doubtful; see the notes after them.", "structure": {"cell": {"a": 10.976}, "sites": [["Al", "4a", 0, 0, 0], ["Nb", "16e", 0.4024, 0.4024, 0.4024], ["Te", "16e", 0.1353, 0.1353, 0.1353], ["Se", "16e", 0.63, 0.63, 0.63]], "relaxed_in": "r²SCAN+rVV10", "starting_structure": "a calculated one, made by putting other elements into a structure from the Materials Project or the Crystallography Open Database and relaxing it with the learned potential PET-OMat"}, "values": {"gap_slope_with_pressure_meV_per_GPa": -23.1, "gap_slope_with_log_volume_eV": 1.39, "least_direct_gap_slope_with_log_volume_eV": 0.2, "log_moment_slope_with_log_volume": 1.38, "hydrostatic_bulk_modulus_GPa": 60.2}, "ground_state": {"method": "r²SCAN+rVV10", "program": "dft", "energy_above_hull_meV_per_atom": 0, "band_gap_eV": 0.39, "band_gap_with_spin_orbit_eV": 0.37, "magnetic_order": "ferromagnetic", "kind_of_order_is_decided_in_this_method": false}, "notes_on_the_results": {"notes": ["With 1% less and more volume (steps of 0.01 in ln V), and the shape and atoms relaxed, in the same magnetic order, the pressure changes by +0.62 and −0.59 GPa, which is a bulk modulus of 60.2 GPa.", "The r²SCAN+rVV10 gap changes by −14 meV when squeezed and by +14 meV when stretched, so dE/d ln V is 1.39 eV and dE/dP is −23.1 meV per GPa.", "The least direct gap changes by −2 meV when squeezed and by +2 meV when stretched, so its dE/d ln V is 0.20 eV and its dE/dP is −3.3 meV per GPa.", "The integral of the spin density's size, which is 0.10 μB per atom, changes by −1.26% when squeezed and by +1.49% when stretched, so d ln m/d ln V is 1.38. The net moment doesn't change.", "A slope of under 1 eV in the volume is within the method's error, so even its sign is unsure.", "The remaining notes are on the crystal's structure and ground state.", "The magnetic order is undecided, since the orders that were compared may have ended in different structures or states.", "In its magnetic order, a distortion strains the crystal by up to 1.3% and shifts atoms by up to 0.10 Å, which is averaged out in the structure that is given.", "In r²SCAN+rVV10, a gap as narrow as this crystal's is often half the real one, or less."]}, "run_times": {"this_property": ["r²SCAN+rVV10 relaxation in a fixed cell, 5 runs (13 atoms, 5×5×5 k-mesh, spin-polarised): from 14 s (1 step) to 58 s (6 steps) on 16 vCPUs (AMD EPYC), summing to 2.5 min.", "r²SCAN+rVV10 single point with band energies, 3 runs (13 atoms, 5×5×5 k-mesh, bands at 18 k-points, spin-polarised): 16 to 17 s each on 16 vCPUs (AMD EPYC), summing to 49 s.", "Together these used 53 vCPU-minutes."]}}